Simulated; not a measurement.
{"formula": "MnNpF6", "space_group": "Fm-3m", "property": "band gap", "method": {"name": "HSE06, without phonons or spin–orbit coupling", "program": "dft", "known_error": "We have no test on such magnets, and in our tests on four magnetic dioxides of actinides HSE06 missed the measured gap by 0.3 eV on average."}, "notes": ["Whether the gap is direct is judged in the zone of the magnetic cell, which is twice as large as the crystal's primitive cell and folds its bands.", "Excitations within a partly filled d shell can absorb light far below this gap.", "Spin–orbit coupling, which is left out, splits a partly filled f shell, and may change this gap markedly.", "The remaining notes are on the crystal's structure and ground state.", "A partly filled 5f shell has several states in r²SCAN, and a calculation can end in one that is up to 0.1 eV per atom above the lowest, with another gap and another ranking of the magnetic orders.", "The ground state's moments on neptunium are the spins alone, without the orbital moments that spin–orbit coupling brings. The real moments on neptunium, and their order, may be quite different, or they may vanish.", "r²SCAN puts the filled 5f levels of neptunium too high and the empty ones too low, so the real gap may be much wider than r²SCAN's, as it was by 1.5 to 2 eV in our tests of three dioxides.", "r²SCAN+U can choose the wrong magnetic order, or give one to a crystal that really has none."], "caution": "Some of these results are doubtful; see the notes after them.", "structure": {"cell": {"a": 8.552}, "sites": [["Mn", "4a", 0, 0, 0], ["Np", "4b", 0.5, 0.5, 0.5], ["F", "24e", 0.2459, 0, 0]], "relaxed_in": "r²SCAN+U (U = 1.7 eV on Mn)", "starting_structure": "a calculated one from the Alexandria database"}, "values": {"band_gap_eV": 3.64, "gap_type": "direct", "least_direct_gap_eV": 3.64, "band_gap_with_spin_orbit_eV": null, "sizes_of_the_largest_moments_within_atomic_spheres_μB": {"Mn": 4.27, "Np": 2.58}}, "ground_state": {"method": "r²SCAN+U", "program": "dft", "energy_above_hull_meV_per_atom": 31, "band_gap_eV": 2.07, "band_gap_with_spin_orbit_eV": 1.91, "magnetic_order": "antiferromagnetic", "kind_of_order_is_decided_in_this_method": false}, "notes_on_the_results": {"notes": ["HSE06's state is the lower of two that were found with the d or f orbitals filled differently, by 156 meV per atom.", "HSE06 with spin–orbit coupling isn't set up here for magnets. The change that the coupling makes in r²SCAN+U would leave a gap of 3.48 eV, but what it does to this partly filled shell there needn't hold in HSE06.", "The remaining notes are on the crystal's structure and ground state.", "Another structure of this formula, one from Alexandria in space group Fm-3m, which starts out like the crystal and relaxes to a lower minimum, lies 5 meV per atom below the crystal."]}, "run_times": {"this_property": ["HSE06 single point, 2 runs (16 atoms, 32 k-points, spin-polarised): 1.8 to 4.3 min each on 16 vCPUs (Intel Xeon).", "PBEsol+U single point, 6 runs (16 atoms, 8 k-points, spin-polarised): 20 s to 2.2 min each on 4 vCPUs (Intel Xeon), summing to 8.5 min.", "PBEsol+U search for the lowest filling of the orbitals (16 atoms, 8 k-points, spin-polarised, light settings): 73 s on 4 vCPUs (Intel Xeon).", "Together these used 2.3 vCPU-hours."]}}